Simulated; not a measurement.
{"formula": "DyCuGe", "space_group": "P6_3mc", "property": "Seebeck coefficient against doping and temperature", "of": {"carriers": "electrons"}, "method": {"name": "Boltzmann equation at a constant relaxation time, on r²SCAN's bands with spin–orbit coupling", "program": "VASP 6.6.1 and BoltzTraP2 26.3.1", "known_error": "In our tests on six undoped semimetals at 300 K, it had the wrong sign in four, and missed the measured coefficients by 9 to 177 μV/K. In later tests with our DFT code on ScAs and WSi₂, whose bands overlap by over 1 eV, it had the right signs, and missed their small coefficients by up to 7 μV/K. Our only test on a doped crystal whose bands overlap by over 0.1 eV in r²SCAN was Cu₃SbSe₄, which is really a semiconductor, and there it missed measured coefficients by up to 340 μV/K."}, "notes": ["The bands are VASP's, with its own PAW files, since our DFT code can't give spin–orbit coupling with the PAW files that we made to hold 4f in the core. So their gap without the coupling can differ from the ground state's.", "Each mass is that of one parabolic band with as many electrons and the same conductivity or Seebeck coefficient. Those are of the electrons alone, and count the undoped crystal's own among them.", "The values without an axis are for grains of all orientations side by side.", "While one sign of carrier conducts, the coefficient depends on how the relaxation time changes with energy, and not on its length. The second set of values has scattering in proportion to the density of states, which in doped crystals missed measurements by more, nearly always falling short, and sometimes had the wrong sign. Among undoped semimetals it had the measured sign in CoSi, NbP, NbAs, TaAs and ScAs, but on r²SCAN's bands not in Fe₂VAl.", "Doping only moves the Fermi level in the static crystal's bands, which is crude at 10²¹ per cm³. Phonon drag and polarons are left out, and whether the crystal can be so doped or so heated isn't calculated.", "The remaining notes are on the crystal's structure and ground state.", "Dy is calculated as trivalent, with its 4f electrons held in the core, so their moment and levels are left out. Its PAW file is pslibrary's, regenerated with an added f projector that was set by agreement with VASP."], "caution": "Some of these results are doubtful; see the notes after them.", "values": {"net_doping_per_cm3": [1e+18, 1e+19, 1e+20, 1e+21], "seebeck_coefficient_microvolt_per_K": {"300 K": [-17, -17, -18, -17], "600 K": [-27, -27, -28, -31], "900 K": [-29, -29, -31, -41]}, "seebeck_coefficient_with_scattering_by_density_of_states_microvolt_per_K": {"300 K": [3, 3, 3, 9], "600 K": [18, 18, 17, 21], "900 K": [33, 33, 32, 33]}, "seebeck_coefficient_by_axis_microvolt_per_K": {"a": {"300 K": [-21, -21, -21, -18], "600 K": [-34, -34, -35, -33], "900 K": [-36, -36, -38, -41]}, "c": {"300 K": [8, 7, 6, -8], "600 K": [13, 13, 10, -22], "900 K": [11, 10, 6, -41]}}, "conductivity_over_relaxation_time_1e18_per_ohm_m_s": {"300 K": [96, 97, 99, 130], "600 K": [98, 98, 100, 120], "900 K": [100, 100, 100, 120]}, "conductivity_over_relaxation_time_by_axis_1e18_per_ohm_m_s": {"a": {"300 K": [130, 130, 130, 170], "600 K": [130, 130, 130, 160], "900 K": [130, 130, 130, 160]}, "c": {"300 K": [39, 39, 38, 39], "600 K": [41, 41, 41, 42], "900 K": [47, 47, 47, 48]}}, "undoped_seebeck_coefficient_microvolt_per_K": {"300 K": -17, "600 K": -27, "900 K": -29}, "undoped_seebeck_coefficient_with_scattering_by_density_of_states_microvolt_per_K": {"300 K": 3, "600 K": 18, "900 K": 33}, "undoped_seebeck_coefficient_by_axis_microvolt_per_K": {"a": {"300 K": -21, "600 K": -34, "900 K": -36}, "c": {"300 K": 8, "600 K": 13, "900 K": 11}}, "undoped_conductivity_over_relaxation_time_1e18_per_ohm_m_s": {"300 K": 96, "600 K": 98, "900 K": 100}, "undoped_conductivity_over_relaxation_time_by_axis_1e18_per_ohm_m_s": {"a": {"300 K": 130, "600 K": 130, "900 K": 130}, "c": {"300 K": 39, "600 K": 41, "900 K": 47}}, "undoped_carriers_of_each_sign_per_cm3": {"300 K": 5.8e+20, "600 K": 6.4e+20, "900 K": 7.3e+20}, "fermi_level_above_the_conduction_band_bottom_eV": {"300 K": [0.17, 0.17, 0.18, 0.27], "600 K": [0.16, 0.16, 0.17, 0.26], "900 K": [0.14, 0.14, 0.15, 0.24]}, "conductivity_mass_in_electron_masses": {"300 K": [0.38, 0.38, 0.39, 0.48], "600 K": [0.42, 0.42, 0.43, 0.53], "900 K": [0.5, 0.5, 0.51, 0.6]}, "seebeck_mass_in_electron_masses": {"300 K": [1.3, 1.3, 1.3, 1.3], "600 K": [1.3, 1.3, 1.4, 1.4], "900 K": [1.5, 1.5, 1.5, 1.6]}, "highest_power_factor_over_relaxation_time_1e10_W_per_m_K2_s": {"300 K": 3.8, "600 K": 12, "900 K": 20}, "doping_at_that_power_factor_per_cm3": {"300 K": 7e+20, "600 K": 1e+21, "900 K": 1e+21}, "seebeck_coefficient_at_that_power_factor_microvolt_per_K": {"300 K": -18, "600 K": -31, "900 K": -41}, "overlap_of_these_bands_eV": 1.08}, "structure": {"cell": {"a": 4.212, "c": 7.305}, "sites": [["Dy", "2a", 0, 0, 0], ["Cu", "2b", "1/3", "2/3", 0.2231], ["Ge", "2b", "1/3", "2/3", 0.7708]], "relaxed_in": "r²SCAN", "starting_structure": "a calculated one from the Materials Project"}, "ground_state": {"method": "r²SCAN", "program": "our DFT code", "energy_above_hull_meV_per_atom": 0, "magnetic_order_without_4f_moments": "none"}, "notes_on_the_results": {"notes": ["The undoped crystal's own electrons and holes change the coefficient by 10 μV/K or more up to 10²¹ per cm³ at 300 K, up to 10²¹ at 600 K and up to 10²¹ at 900 K, and the second set's often at heavier doping and lower temperature too. Those values hang on the overlap, and on giving electrons and holes the same relaxation time. r²SCAN can close a real gap. In our DFT code and without spin–orbit coupling, HSE06 gives these bands no gap.", "The bands have an overlap of 1.08 eV, against an overlap of 1.08 eV without spin–orbit coupling. A narrow gap or an overlap can change much with the method, and these results with it. The 4f electrons of Dy are held in the core. That leaves out their moments, which would scatter the carriers, and their levels, which may lie in the gap and trap them.", "Within 0.3 eV of their bottom, the conduction bands have minima at M (3 valleys). Valleys with a barrier of under 15 meV between them count as one.", "BoltzTraP2 interpolated the bands from 716 k-points that symmetry leaves distinct, and misses further points in and around the overlap by about 4 meV.", "If the real crystal has a gap, even HSE06 may leave it too narrow or closed, since the structure was relaxed without one, which can move the bonds that set it.", "The undoped values hang on the overlap, and the coefficient above all on the assumption that electrons and holes have the same relaxation time. At 300, 600 and 900 K the two sets disagree even in its sign, so the bands alone don't settle it.", "The highest power factor is sought among the dopings of 10¹⁷ to 10²¹ per cm³ that give the coefficient the carriers' own sign, and leave the Fermi level within 0.5 eV of the overlap. At 600 and 900 K it is still rising at one of those limits. At 300, 600 and 900 K its coefficient is under 100 μV/K in size, so the carriers' own conduction of heat would leave a poor thermoelectric."]}, "run_times": {"this_property": ["VASP, r²SCAN single point, 2 runs (6 atoms): 25 s (75 k-points, light settings) and 99 s (600 k-points) on 4 vCPUs (AMD EPYC).", "VASP, r²SCAN single point with band energies (6 atoms, 600 k-points, bands at 125 k-points): 2.2 min on 16 vCPUs (Intel Xeon).", "VASP, r²SCAN+SOC single point with band energies, 4 runs (6 atoms, 600 k-points): from 14 min (bands at 36 k-points) to 33 min (bands at 248 k-points) on 16 vCPUs, summing to 1.7 h.", "BoltzTraP2, band interpolation and Boltzmann transport (6 atoms, 22 bands, 716 irreducible k-points): 51 s on 4 vCPUs (AMD EPYC).", "BoltzTraP2, band interpolation and search for valleys (6 atoms, 22 bands, 716 irreducible k-points): 40 s on 4 vCPUs (AMD EPYC).", "Together these used 28 vCPU-hours."]}}